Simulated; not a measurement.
{"formula": "BaInSn", "space_group": "P3m1", "property": "relaxed structure and formation energy", "method": {"name": "r²SCAN", "program": "dft", "known_error": "On alloys and other crystals with few anions or none in our tests, it missed measured formation enthalpies by 0.05 eV per atom and volumes by 1.5% on average. Its competing phases and elements may have used any of our builds. Put on one zero, their energies agreed within 0.13 meV per atom in nine of ten, but about one magnetic run in fifty ended in another state."}, "notes": ["A learned potential took the relaxation's first steps, and DFT finished it. No distortion of lower symmetry was looked for, except any that an order of spins or orbitals brings, so the crystal may be unstable against one.", "The values with spin–orbit coupling rest on a further run, with no atom moved. All the others leave it out.", "The hull is built from a list of measured and predicted phases of these elements, in the same method. Most of those were relaxed by a learned potential and then loosely by DFT, which in a few left the potential's cell as it was.", "The states at the Fermi level are averaged over about 0.1 eV.", "The formation energy is relative to bcc Ba, tetragonal In and grey Sn.", "r²SCAN puts grey tin, the reference for Sn, about 0.1 eV per atom too far below white tin, the metal (against the real difference in Mehl et al., arXiv:2010.07168). So a metal's formation energy can be about 0.1 eV too high for each Sn atom, as our fit to measured intermetallics also finds, with a wide scatter. That changes its energy above the hull only where elemental Sn is a competing phase."], "values": {"formation_energy_eV_per_atom": -0.674, "energy_above_hull_meV_per_atom": 28, "cohesive_energy_eV_per_atom": 3.24, "band_gap_eV": 0.0, "states_at_fermi_level_per_eV_per_atom": 0.42, "unenhanced_sommerfeld_coefficient_mJ_per_K2_per_mol_of_atoms": 0.98, "density_g_per_cm3": 5.77, "volume_Å3_per_atom": 35.6, "magnetic_order": "none", "formation_energy_with_spin_orbit_eV_per_atom": -0.678, "band_gap_with_spin_orbit_eV": 0.0, "states_at_fermi_level_with_spin_orbit_per_eV_per_atom": 0.42, "dimensions_of_bonding": 3, "is_polar": true, "nearest_neighbours_Å": {"In–Sn": 2.88, "Ba–In": 3.6}, "neighbours": {"Ba": "6 In (3 at 3.60 and 3 at 4.10 Å) and 6 Sn (3 at 3.62 and 3 at 4.08 Å)", "In": "3 Sn at 2.88 Å and 6 Ba (3 at 3.60 and 3 at 4.10 Å)", "Sn": "3 In at 2.88 Å and 6 Ba (3 at 3.62 and 3 at 4.08 Å)"}, "lowest_mixture_of_other_formulas": [{"formula": "BaIn2", "space_group": "Imma", "share_of_atoms": 0.5, "formation_energy_eV_per_atom": -0.655, "structure_is_from": "the Materials Project"}, {"formula": "BaSn2", "space_group": "P-3m1", "share_of_atoms": 0.5, "formation_energy_eV_per_atom": -0.696, "structure_is_from": "the Materials Project"}], "energy_above_that_mixture_meV_per_atom": 2}, "structure": {"cell": {"a": 4.837, "c": 5.271}, "sites": [["Ba", "1a", 0, 0, 0], ["In", "1b", "1/3", "2/3", 0.4297], ["Sn", "1c", "2/3", "1/3", 0.5637]], "relaxed_in": "r²SCAN", "before_relaxation": {"source": "a calculated one from the Alexandria database", "space_group": "P3m1", "cell": {"a": 4.904, "c": 5.209}, "sites": [["Ba", "1a", 0, 0, 0], ["In", "1b", "1/3", "2/3", 0.428], ["Sn", "1c", "2/3", "1/3", 0.5666]]}}, "notes_on_the_results": {"notes": ["The crystal lies 28 meV per atom above another structure of this formula, one from OQMD in space group P6_3/mmc. That structure has a formation energy of −0.702 eV per atom and 34.9 Å³ per atom, and is listed with 12 atoms in its primitive cell. On its own mesh of k-points, that structure's gap is zero in r²SCAN.", "No lower state came from starting with parallel or opposed spins."]}, "run_times": {"relaxation_and_ground_state": ["The learned potential PET-MAD, first guess at the structure, which DFT may not use (3 atoms): 16 s on 4 vCPUs (Intel Xeon).", "r²SCAN single point, 8 runs: from 8 s (3 atoms, 448 k-points, light settings) to 38 s (6 atoms, 224 k-points, spin-polarised, light settings) on 4 vCPUs (Intel Xeon), summing to 2.5 min.", "r²SCAN single point (6 atoms, 256 k-points, spin-polarised, light settings): 22 s on 16 vCPUs (Intel Xeon).", "r²SCAN relaxation (3 atoms, 448 k-points, 6 steps): 20 s on 4 vCPUs (Intel Xeon).", "r²SCAN relaxation (3 atoms, 2,250 k-points, 6 steps): 22 s on 16 vCPUs (Intel Xeon).", "r²SCAN single point with band energies (3 atoms, 486 k-points, bands at 250 k-points): 22 s on 4 vCPUs (Intel Xeon).", "r²SCAN single point with density of states (3 atoms, 1,617 k-points): 30 s on 4 vCPUs (Intel Xeon).", "r²SCAN+SOC single point with density of states (3 atoms, 1,617 k-points): 34 s on 16 vCPUs (Intel Xeon).", "Together these used 36 vCPU-minutes."]}}